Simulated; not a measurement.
{"formula": "YSc3Ni4", "space_group": "R-3m", "property": "relaxed structure and formation energy", "method": {"name": "r²SCAN", "program": "dft", "known_error": "On alloys and other crystals with few anions or none in our tests, it missed measured formation enthalpies by 0.05 eV per atom and volumes by 1.5% on average. Its competing phases and elements may have used one too. Put on one zero, their energies agreed within 0.13 meV per atom in nine of ten, but about one magnetic run in fifty ended in another state."}, "notes": ["A learned potential took the relaxation's first steps, and DFT finished it. No distortion of lower symmetry was looked for, except any that an order of spins or orbitals brings, so the crystal may be unstable against one.", "The hull is built from a list of measured and predicted phases of these elements, in the same method. Most of those were relaxed by a learned potential and then loosely by DFT, which in a few left the potential's cell as it was.", "In our tests the cohesive energies of 22 transition metals missed by 0.4 eV per atom on average, and a compound carries its elements' errors in proportion.", "The states at the Fermi level are averaged over about 0.1 eV.", "A label such as Sc1 counts that element's sites, in the structure's order.", "Our list of phases has no other structure of this formula, so none was compared."], "structure": {"cell": {"a": 4.479, "c": 22.879}, "sites": [["Y", "3a", 0, 0, 0], ["Sc", "3b", 0, 0, 0.5], ["Sc", "6c", 0, 0, 0.246], ["Ni", "6c", 0, 0, 0.1274], ["Ni", "6c", 0, 0, 0.3872]], "relaxed_in": "r²SCAN", "before_relaxation": {"source": "a calculated one from the Alexandria database", "space_group": "R-3m", "cell": {"a": 4.506, "c": 23.094}, "sites": [["Y", "3a", 0, 0, 0], ["Sc", "3b", 0, 0, 0.5], ["Sc", "6c", 0, 0, 0.246], ["Ni", "6c", 0, 0, 0.1273], ["Ni", "6c", 0, 0, 0.387]]}}, "values": {"formation_energy_eV_per_atom": -0.41, "energy_above_hull_meV_per_atom": 33, "cohesive_energy_eV_per_atom": 4.76, "band_gap_eV": 0.0, "states_at_fermi_level_per_eV_per_atom": 0.64, "unenhanced_sommerfeld_coefficient_mJ_per_K2_per_mol_of_atoms": 1.51, "density_g_per_cm3": 5.75, "volume_Å3_per_atom": 16.56, "magnetic_order": "none", "dimensions_of_bonding": 3, "is_polar": false, "nearest_neighbours_Å": {"Sc–Ni": 2.58, "Y–Ni": 2.86}, "neighbours": {"Y": "8 Ni (6 at 2.86 and 2 at 2.91 Å) and 6 Sc at 3.27 Å", "Sc1": "8 Ni (2 at 2.58 and 6 at 2.74 Å) and 6 Sc at 3.16 Å", "Sc2": "8 Ni (7 at 2.70 to 2.74 and 1 at 3.23 Å), 3 Sc at 3.16 Å and 3 Y at 3.27 Å", "Ni1": "7 Sc (1 at 2.71 and 6 at 2.74 Å), 1 Y at 2.91 Å and 6 Ni (3 at 3.09 and 3 at 3.15 Å)", "Ni2": "5 Sc (1 at 2.58, 3 at 2.70 and 1 at 3.23 Å), 3 Y at 2.86 Å and 3 Ni at 3.09 Å"}, "lowest_mixture_of_other_formulas": [{"formula": "ScNi", "space_group": "Pm-3m", "share_of_atoms": 0.75, "formation_energy_eV_per_atom": -0.466, "structure_is_from": "the Materials Project"}, {"formula": "YNi", "space_group": "Pnma", "share_of_atoms": 0.25, "formation_energy_eV_per_atom": -0.374, "structure_is_from": "the Materials Project"}], "energy_above_that_mixture_meV_per_atom": 33}, "notes_on_the_results": {"notes": ["The formation energy is relative to hcp Y (ferromagnetic in r²SCAN, unlike the real metal; the moments lower it by about 40 meV per atom), hcp Sc (ferromagnetic in r²SCAN, unlike the real metal; the moments lower it by about 40 meV per atom) and ferromagnetic fcc Ni.", "The relaxed crystal is itself among the listed phases, one from Alexandria.", "No lower state came from starting with parallel or opposed spins."]}, "run_times": {"relaxation_and_ground_state": ["The learned potential PET-OMat, first guess at the structure, which DFT may not use (8 atoms): 13 s on 4 vCPUs (AMD EPYC).", "r²SCAN single point, 11 runs: from 7 s (8 atoms, 64 k-points, spin-polarised) to 48 s (16 atoms, 128 k-points, spin-polarised, light settings) on 4 vCPUs, summing to 3.6 min.", "r²SCAN relaxation (8 atoms, 338 k-points, 4 steps): 5 s on 16 vCPUs (AMD EPYC).", "r²SCAN single point with band energies (8 atoms, 392 k-points, bands at 180 k-points): 10 s on 4 vCPUs (AMD EPYC 9R45).", "Together these used 17 vCPU-minutes."]}}